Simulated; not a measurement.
{"formula": "MgSbSe2Br", "space_group": "C2/m", "property": "effective masses", "method": {"name": "r²SCAN+rVV10 without spin–orbit coupling or phonons, as the bare bands' conductivity masses, averaged over each edge's carriers at 300 K", "program": "The DFT code and BoltzTraP2 26.3.1", "known_error": "In our tests against HSE06 with spin–orbit coupling, r²SCAN's mean masses were 8% off for the electrons of 12 semiconductors and 13% off for the holes of nine, which were mostly too light."}, "notes": ["A carrier's mass is the harmonic mean over directions.", "The distance to the next band is the least at one k-point, among the states within 0.1 eV of the edge.", "Spin–orbit coupling on its heavy atoms can change the masses markedly.", "Coordinates of k are in the reciprocal axes of the conventional cell.", "The remaining notes are on the crystal's structure and ground state.", "The gap in r²SCAN+rVV10 is typically 20 to 30% too narrow, by our tests."], "structure": {"cell": {"a": 13.069, "b": 3.947, "c": 10.029, "beta": 89.52}, "sites": [["Mg", "2a", 0, 0, 0], ["Mg", "2c", 0, 0, 0.5], ["Sb", "4i", 0.2893, 0, 0.1909], ["Se", "4i", 0.0748, 0, 0.7537], ["Se", "4i", 0.3615, 0, 0.947], ["Br", "4i", 0.372, 0, 0.57]], "relaxed_in": "r²SCAN+rVV10", "starting_structure": "a calculated one, made by putting other elements into a structure from the Materials Project or the Crystallography Open Database and relaxing it with the learned potential PET-OMat"}, "values": {"electron_mass_mₑ": 0.36, "electron_masses_by_direction_mₑ": {"along b": 0.16, "at 8° from c": 0.7, "at 8° from the normal to the bc plane": 2.2}, "electron_density_of_states_mass_mₑ": 0.62, "effective_density_of_conduction_states_at_300_K_per_cm3": 1.2e+19, "conduction_bottom_at": "zone-boundary point k = (1, 0, 0)", "distance_to_the_next_conduction_band_eV": 0.5, "hole_mass_mₑ": 1.7, "hole_masses_by_direction_mₑ": {"along b": 1.3, "at 25° from [101]": 1.7, "at 10° from [10−1]": 2.5}, "hole_density_of_states_mass_mₑ": 2.3, "effective_density_of_valence_states_at_300_K_per_cm3": 8.5e+19, "valence_top_at": "zone-boundary point k = (0, 0, 0.5)", "distance_to_the_next_valence_band_eV": 0.08}, "ground_state": {"method": "r²SCAN+rVV10", "program": "dft", "energy_above_hull_meV_per_atom": 0, "magnetic_order": "none"}, "run_times": {"this_property": ["r²SCAN+rVV10 single point with band energies, 6 runs (10 atoms, 40 k-points): from 7 s (bands at 60 k-points) to 27 s (bands at 237 k-points) on 16 vCPUs, summing to 81 s.", "BoltzTraP2, band interpolation and Boltzmann transport (10 atoms, 3 bands, 682 irreducible k-points): 22 s on 4 vCPUs (AMD EPYC).", "Together these used 23 vCPU-minutes."]}}